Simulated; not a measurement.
{"formula": "V2FeIr9", "space_group": "P4/mmm", "property": "orbital make-up of the electronic states", "method": {"name": "r²SCAN, with Löwdin's projections of the states", "program": "our DFT code", "known_error": "In our tests on 61 crystals, our DFT code and VASP agreed within 0.05 eV on a centre and 1 point on a share nine times in ten, but another choice of orbitals often changes a share by 10 to 60% of itself, and typically moves a centre by 0.1 eV, or by 0.3 for an early metal's d and 0.7 for a metal's p."}, "notes": ["Our DFT code projects the states on free atoms' orbitals, made orthogonal by Löwdin's method, and our own script averages over energy, so counts and shares are approximate.", "A shell's centre is the mean energy of the middle 80% of its filled states, over all its element's atoms, and its marks are the means around their 10% and 90% points. Its count includes its share of the bonds, so a formally empty shell has one too.", "Energies are from the Fermi level, and states are counted down to −12 eV, or −17 for V 3d. A shell may have gaps between its marks, so its centre is a mean and needn't be a level. Weight in a distant band can pull a mark far out, and the centre too.", "Densities of states are of both spins, and are converged to about 5%, except beside narrow peaks and in dips. Those at the Fermi level are averaged over about 0.1 eV, so beside a steep edge they take in its tail.", "The rest of the states lies in shells that aren't named, such as most elements' outer s, or in no orbital, as between the atoms. Most metals' empty p shells aren't projected on, so their neighbours' counts and shares take in part of that weight.", "These states are calculated without spin–orbit coupling, which would split Ir 5d.", "The remaining notes are on the crystal's structure and ground state.", "r²SCAN puts the magnetic metals Cr, Fe and Co too low in energy beside many of their compounds, so one that has been made can seem unstable, most of all where that element is among its competing phases.", "r²SCAN can give a metal moments that are too large, or that the real one lacks, and can choose the wrong order."], "structure": {"cell": {"a": 3.807, "c": 11.447}, "sites": [["V", "2g", 0, 0, 0.3298], ["Fe", "1a", 0, 0, 0], ["Ir", "1c", 0.5, 0.5, 0], ["Ir", "2e", 0, 0.5, 0.5], ["Ir", "2h", 0.5, 0.5, 0.3346], ["Ir", "4i", 0, 0.5, 0.1702]], "relaxed_in": "r²SCAN", "starting_structure": "a calculated one from the Alexandria database"}, "values": {"filled_shells": {"V 3d": {"electrons_per_atom": 3.8, "centre_eV": -2.62, "lower_mark_eV": -6.0, "upper_mark_eV": -0.6}, "Fe 3d": {"electrons_per_atom": 6.4, "centre_eV": -3.66, "lower_mark_eV": -5.9, "upper_mark_eV": -1.1}, "Ir 5d": {"electrons_per_atom": 7.9, "centre_eV": -3.62, "lower_mark_eV": -6.3, "upper_mark_eV": -0.9}}, "states_at_the_fermi_level_per_eV_per_atom": 0.64, "mean_states_per_eV_per_atom_in_ranges_from_the_fermi_level": {"−1.5 to 0 eV": 1.01, "−0.3 to 0 eV": 0.82, "0 to 0.3 eV": 0.54, "0 to 1.5 eV": 0.93}, "shares_at_the_fermi_level_percent": {"Ir 5d": 68, "V 3d": 15, "Fe 3d": 7, "the rest": 11}, "states_at_the_fermi_level_per_eV_per_atom_of_its_element": {"V 3d": 0.57, "Fe 3d": 0.51, "Ir 5d": 0.58}}, "ground_state": {"method": "r²SCAN", "program": "our DFT code", "energy_above_hull_meV_per_atom": 8, "magnetic_order": "antiferromagnetic"}, "notes_on_the_results": {"notes": ["Within 1.5 eV of the Fermi level the density of states, per eV and atom and averaged over about 0.1 eV, is highest (1.63) at the upper end of that range. Within 1.5 eV of the Fermi level it is lowest (0.38) at +0.35 eV."]}, "run_times": {"this_property": ["Our DFT code, r²SCAN single point with density of states (24 atoms, 225 k-points, 1,377-point k-mesh for the density of states, spin-polarised): 3.9 min on 16 vCPUs (AMD EPYC)."]}}